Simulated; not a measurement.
{"formula": "Cu(H2PO2)2", "space_group": "P2_1/c", "property": "band gap", "method": {"name": "HSE06, without phonons or spin–orbit coupling", "program": "dft", "known_error": "In our tests on nine magnetic oxides of copper, HSE06's gap was always wider than the measured one, by 1.4 eV on average."}, "notes": ["The least direct gap is taken within one spin.", "HSE06's band edges were sought on its k-mesh, at points where the ground state's bands lie at or near their edges, and where its own levels pointed to a narrower gap. So a place that symmetry doesn't fix is usually taken from those bands, and is only rough.", "Excitations within a partly filled d shell can absorb light far below this gap.", "Coordinates of k are in the reciprocal axes of the conventional cell.", "The remaining notes are on the crystal's structure and ground state.", "r²SCAN binds monovalent Cu in oxides too weakly against divalent Cu and the metal, by about 0.1 eV for each Cu atom in our test against measurement. So it makes Cu₂O unstable against CuO and Cu, though the real one is stable.", "r²SCAN+rVV10 can choose the wrong magnetic order, or give one to a crystal that really has none."], "caution": "The crystal's structure or ground state is in some doubt; see the notes after the results.", "values": {"band_gap_eV": 4.21, "gap_type": "between opposite spins", "valence_top_at": "zone-boundary point k = (0, 0.5, 0.5)", "conduction_bottom_at": "near k = (0.33, 0, 0.33)", "least_direct_gap_eV": 4.67, "least_direct_gap_at": "near k = (0, 0.31, 0)", "sizes_of_the_largest_moments_within_atomic_spheres_μB": {"Cu": 0.79}}, "structure": {"cell": {"a": 7.049, "b": 5.26, "c": 6.147, "beta": 98.06}, "sites": [["Cu", "2a", 0, 0, 0], ["H", "4e", 0.3037, 0.083, 0.4605], ["H", "4e", 0.4357, 0.5196, 0.2988], ["P", "4e", 0.2655, 0.5442, 0.1506], ["O", "4e", 0.1023, 0.1024, 0.7317], ["O", "4e", 0.238, 0.6736, 0.6033]], "relaxed_in": "r²SCAN+rVV10", "starting_structure": "a measured one from the Crystallography Open Database"}, "ground_state": {"method": "r²SCAN+rVV10", "program": "dft", "energy_above_hull_meV_per_atom": 176, "band_gap_eV": 1.83, "magnetic_order": "ferromagnetic", "kind_of_order_is_decided_in_this_method": false}, "notes_on_the_results": {"notes": ["The valence top is in the majority spin, and the conduction bottom in the other.", "The remaining notes are on the crystal's structure and ground state.", "The magnetic order is undecided, since the lowest states are too close to rank with confidence."]}, "run_times": {"this_property": ["HSE06 single point with band energies (22 atoms, 36 k-points, bands at 10 k-points, spin-polarised): 37 s on 16 vCPUs (AMD EPYC)."]}}